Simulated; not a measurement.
{"formula": "(NH4)(N3O4)", "space_group": "P2_1/c", "property": "spin–orbit splittings at the band edges", "method": {"name": "r²SCAN with spin–orbit coupling", "program": "dft", "known_error": "In our tests on 11 semiconductors with no atom heavier than tellurium, r²SCAN's split-off energies were typically 5% under the measured ones (in Carrier and Wei, arXiv:cond-mat/0403409), while its gaps are usually too narrow, and its spin splittings have had only one test against measurement (Sakano et al., arXiv:1205.3005)."}, "notes": ["The bands, and so the gap, were made self-consistent with spin–orbit coupling, with no atom moved.", "The crystal has an inversion, which with time reversal keeps every level twofold, so no band's spins are split.", "Coordinates of k are in the reciprocal axes of the conventional cell.", "The remaining notes are on the crystal's structure and ground state.", "In a crystal of molecules, the gap in r²SCAN+rVV10 was typically 35 to 45% narrower than by G₀W₀ in our tests."], "structure": {"cell": {"a": 6.939, "b": 11.337, "c": 5.503, "beta": 100.45}, "sites": [["N", "4e", 0.099, 0.1238, 0.1009], ["N", "4e", 0.2693, 0.6205, 0.9652], ["N", "4e", 0.2961, 0.1052, 0.1407], ["N", "4e", 0.3816, 0.1295, 0.9436], ["H", "4e", 0.1715, 0.6884, 0.9633], ["H", "4e", 0.191, 0.5437, 0.9246], ["H", "4e", 0.3543, 0.6164, 0.1383], ["H", "4e", 0.3528, 0.6343, 0.8319], ["O", "4e", 0.0151, 0.1948, 0.9489], ["O", "4e", 0.0145, 0.0691, 0.2459], ["O", "4e", 0.2974, 0.1301, 0.7283], ["O", "4e", 0.436, 0.6418, 0.4974]], "relaxed_in": "r²SCAN+rVV10", "starting_structure": "a measured one from the Crystallography Open Database"}, "values": {"r²SCAN_gap_without_the_coupling_eV": 3.11, "r²SCAN_gap_with_the_coupling_eV": 3.11, "valence_top_at": "zone-boundary point k = (0.5, 0, 0)", "conduction_bottom_at": "zone-boundary point k = (0.5, 0, 0)", "valence_spin_splitting_meV": 0, "valence_spin_splitting_coefficient_α_eV_Å": 0, "conduction_spin_splitting_meV": 0, "conduction_spin_splitting_coefficient_α_eV_Å": 0}, "ground_state": {"method": "r²SCAN+rVV10", "program": "dft", "energy_above_hull_meV_per_atom": 327, "magnetic_order": "none"}, "notes_on_the_results": {"notes": ["Without the coupling, neither edge is a threefold level that lies clear of the other bands, so no split-off energy is given.", "The remaining notes are on the crystal's structure and ground state.", "Its volume ends 5% smaller than in the measured structure from which it began. The calculation leaves out thermal and zero-point expansion."]}, "run_times": {"this_property": ["r²SCAN single point (48 atoms, 24 k-points): 27 s on 4 vCPUs (Intel Xeon).", "r²SCAN single point (48 atoms, 108 k-points): 10 s on 16 vCPUs (AMD EPYC).", "r²SCAN single point with band energies, 3 runs (48 atoms, 24 k-points): from 6 s (bands at 20 k-points) to 28 s (bands at 79 k-points) on 16 vCPUs, summing to 41 s.", "r²SCAN+SOC single point with band energies (48 atoms, 24 k-points, with a search for the band edges over many further k-points): 13 s on 16 vCPUs (AMD EPYC).", "Together these used 19 vCPU-minutes."]}}